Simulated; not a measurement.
{"formula": "RbTlGeOSeS", "space_group": "C2/m", "property": "band gap", "method": {"name": "HSE06, without phonons or spin–orbit coupling, but for the values that name the coupling", "program": "dft", "known_error": "In our tests on 150 semiconductors to which it gave 1 to 4 eV, HSE06 missed the measured gap by 0.3 eV on average, and was up to about 1 eV too narrow in ionic ones."}, "notes": ["HSE06's band edges were sought on its k-mesh, at points where the ground state's bands lie at or near their edges, and where its own levels pointed to a narrower gap. So a place that symmetry doesn't fix is usually taken from those bands, and is only rough.", "The change that spin–orbit coupling makes to the gap is from HSE06 made self-consistent with it.", "In our tests on 16 gaps under 4 eV, HSE06 with the coupling was 0.2 eV narrower than measured on average, and it can be 1 eV narrower in an ionic crystal.", "Coordinates of k are in the reciprocal axes of the conventional cell."], "values": {"band_gap_eV": 2.83, "gap_type": "indirect", "valence_top_at": "zone-boundary point k = (0.5, 0.5, −0.5)", "conduction_bottom_at": "near k = (0, 0.67, 0)", "least_direct_gap_eV": 2.87, "least_direct_gap_at": "near k = (0.02, 0.54, 0)", "band_gap_with_spin_orbit_eV": 2.7, "gap_type_with_spin_orbit": "indirect, but nearly direct", "least_direct_gap_with_spin_orbit_eV": 2.72}, "structure": {"cell": {"a": 12.86, "b": 6.579, "c": 9.655, "beta": 128.9}, "sites": [["Rb", "4i", 0.2196, 0, 0.1186], ["Tl", "4i", 0.0963, 0, 0.3812], ["Ge", "4i", 0.3988, 0, 0.827], ["O", "4g", 0, 0.3065, 0], ["Se", "4i", 0.4208, 0, 0.6095], ["S", "4i", 0.1986, 0, 0.7457]], "relaxed_in": "r²SCAN+rVV10", "starting_structure": "a calculated one from the Open Quantum Materials Database"}, "ground_state": {"method": "r²SCAN+rVV10", "program": "dft", "energy_above_hull_meV_per_atom": 30, "band_gap_eV": 2.33, "band_gap_with_spin_orbit_eV": 2.23, "magnetic_order": "none"}, "notes_on_the_results": {"notes": ["The remaining notes are on the crystal's structure and ground state.", "The crystal's relaxation began in space group P-1 with 12 atoms in the primitive cell, and ended within 0.03 Å of the higher symmetry of space group C2/m."]}, "run_times": {"this_property": ["HSE06 single point with band energies, 2 runs (12 atoms): 23 s (12 k-points, bands at 4 k-points) and 39 s (40 k-points, bands at 8 k-points) on 16 vCPUs (Intel Xeon).", "HSE06+SOC single point with band energies (12 atoms, 12 k-points, bands at 4 k-points): 1.7 min on 16 vCPUs (Intel Xeon).", "Together these used 43 vCPU-minutes."]}}